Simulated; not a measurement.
{"formula": "Zr2Ti3Ru", "space_group": "R-3m", "property": "relaxed structure and formation energy", "method": {"name": "r²SCAN", "program": "dft", "known_error": "On alloys and other crystals with few anions or none in our tests, it missed measured formation enthalpies by 0.05 eV per atom and volumes by 1.5% on average. Its competing phases and elements may have used any of our builds. Put on one zero, their energies agreed within 0.13 meV per atom in nine of ten, but about one magnetic run in fifty ended in another state."}, "notes": ["A learned potential took the relaxation's first steps, and DFT finished it. No distortion of lower symmetry was looked for, except any that an order of spins or orbitals brings, so the crystal may be unstable against one.", "The hull is built from a list of measured and predicted phases of these elements, in the same method. Most of those were relaxed by a learned potential and then loosely by DFT, which in a few left the potential's cell as it was.", "In our tests the cohesive energies of 22 transition metals missed by 0.4 eV per atom on average, and a compound carries its elements' errors in proportion.", "The states at the Fermi level are averaged over about 0.1 eV.", "The formation energy is relative to ω-Zr (lower in r²SCAN than its usual form), ω-Ti (lower in r²SCAN than its usual form) and hcp Ru.", "Our list of phases has no other structure of this formula, so none was compared."], "structure": {"cell": {"a": 5.656, "c": 11.835}, "sites": [["Zr", "6c", 0, 0, 0.376], ["Ti", "9d", 0.5, 0, 0.5], ["Ru", "3a", 0, 0, 0]], "relaxed_in": "r²SCAN", "before_relaxation": {"source": "a guess, made by putting other elements into another crystal's structure, and relaxing or resizing it with learned potentials", "space_group": "R-3m", "cell": {"a": 5.684, "c": 11.936}, "sites": [["Zr", "6c", 0, 0, 0.3779], ["Ti", "9d", 0.5, 0, 0.5], ["Ru", "3a", 0, 0, 0]]}}, "values": {"formation_energy_eV_per_atom": -0.295, "energy_above_hull_meV_per_atom": 0, "cohesive_energy_eV_per_atom": 5.58, "band_gap_eV": 0.0, "states_at_fermi_level_per_eV_per_atom": 1.08, "unenhanced_sommerfeld_coefficient_mJ_per_K2_per_mol_of_atoms": 2.56, "density_g_per_cm3": 6.49, "volume_Å3_per_atom": 18.21, "magnetic_order": "none", "dimensions_of_bonding": 3, "is_polar": false, "nearest_neighbours_Å": {"Ti–Ru": 2.56, "Zr–Zr": 2.94}, "neighbours": {"Zr": "4 Zr (1 at 2.94 and 3 at 3.42 Å), 9 Ti (3 at 2.97 and 6 at 3.19 Å) and 3 Ru at 3.30 Å", "Ti": "2 Ru at 2.56 Å (180° apart), 4 Ti at 2.83 Å and 6 Zr (2 at 2.97 and 4 at 3.19 Å) [icosahedron]", "Ru": "6 Ti at 2.56 Å and 6 Zr at 3.30 Å [distorted icosahedron]"}, "lowest_mixture_of_other_formulas": [{"formula": "Ti4Ru", "space_group": "R-3m", "share_of_atoms": 0.5, "formation_energy_eV_per_atom": -0.348, "structure_is_by_analogy": true}, {"formula": "Zr", "share_of_atoms": 0.333}, {"formula": "Ti3Ru2", "space_group": "I4/mmm", "share_of_atoms": 0.167, "formation_energy_eV_per_atom": -0.688, "structure_is_from": "our own calculations"}], "energy_above_that_mixture_meV_per_atom": -7}, "notes_on_the_results": {"notes": ["The relaxed crystal is itself among the listed phases, one built by analogy with a form of Zr₂V₃Fe.", "No lower state came from starting with parallel or opposed spins."]}, "run_times": {"relaxation_and_ground_state": ["The learned potential PET-MAD, first guess at the structure, which DFT may not use (6 atoms): 9 s on 4 vCPUs (Intel Xeon).", "r²SCAN single point, 14 runs: from 7 s (6 atoms, 500 k-points, light settings) to 28 s (12 atoms, 242 k-points, spin-polarised, light settings) on 4 vCPUs (AMD EPYC), summing to 3.4 min.", "r²SCAN single point, 5 runs (spin-polarised, light settings): from 11 s (6 atoms, 500 k-points) to 31 s (12 atoms, 250 k-points) on 16 vCPUs (AMD EPYC), summing to 1.7 min.", "r²SCAN relaxation (6 atoms, 7×7×7 k-mesh, 5 steps): 13 s on 4 vCPUs (AMD EPYC).", "r²SCAN single point with band energies (6 atoms, 500 k-points, bands at 247 k-points): 17 s on 4 vCPUs (AMD EPYC).", "Together these used 43 vCPU-minutes."]}}